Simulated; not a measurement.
{"formula": "Ni2Au", "space_group": "Fd-3m", "property": "Bader charges", "method": {"name": "r²SCAN, with Bader's analysis of the density", "program": "our DFT code", "known_error": "In our tests on over 100 crystals, our DFT code's and VASP's mean charges of an element differed by 0.01 e in the median, and by about 0.3 e at most, in perchlorates, where our DFT code's match a calculation with all the electrons."}, "notes": ["A Bader charge is not an oxidation state: in a salt it's usually smaller, and in an alloy it also counts how the atoms share the space.", "Our own script averages the atoms' charges, and gives any maximum of the density on a bond between two like atoms of a non-metal or metalloid to those atoms.", "Electrons between the atoms, as in an electride, count as an atom's unless the density has a maximum there.", "The values leave out spin–orbit coupling.", "The remaining notes are on the crystal's structure and ground state.", "r²SCAN can give a metal moments that are too large, or that the real one lacks, and can choose the wrong order."], "caution": "The crystal's structure or ground state is in some doubt; see the notes after the results.", "structure": {"origin_choice": 2, "cell": {"a": 6.731}, "sites": [["Ni", "16c", 0, 0, 0], ["Au", "8b", 0.375, 0.375, 0.375]], "relaxed_in": "r²SCAN", "starting_structure": "a calculated one from the Alexandria database"}, "values": {"mean_charges_e": {"Ni": 0.12, "Au": -0.25}, "mean_basin_volumes_Å3": {"Ni": 10.4, "Au": 17.2}}, "ground_state": {"method": "r²SCAN", "program": "our DFT code", "energy_above_hull_meV_per_atom": 140, "magnetic_order": "ferromagnetic", "kind_of_order_is_decided_in_this_method": false}, "notes_on_the_results": {"notes": ["The remaining notes are on the crystal's structure and ground state.", "The magnetic order is undecided, since the lowest states are too close to rank with confidence."]}, "run_times": {"this_property": ["Our DFT code, r²SCAN single point with Bader charges (6 atoms, 12×12×12 k-mesh, spin-polarised): 63 s on 4 vCPUs (Intel Xeon)."]}}